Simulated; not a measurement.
{"formula": "Sr3La2CoFe4O15", "space_group": "R-3m", "property": "magnetic moments under pressure", "method": {"name": "r²SCAN+U (U = 2.3 eV on Co and 2.5 eV on Fe), from cells of slightly less and more volume with the shape and atoms relaxed, at 0 K", "program": "dft", "known_error": "In our tests of r²SCAN on three strongly magnetic metals, the net moment's fall with pressure was within 12% of the measured one in two of them, but three times too small in YFe₂, and in 29 crystals whose d ln m/d ln V was 1 or more, another meta-GGA found no magnetic order in half, and typically differed by a factor of two in the rest."}, "notes": ["The remaining notes are on the crystal's structure and ground state.", "r²SCAN+U can choose the wrong magnetic order, or give one to a crystal that really has none."], "caution": "The crystal's structure or ground state is in some doubt; see the notes after the results.", "structure": {"cell": {"a": 5.464, "c": 33.501}, "sites": [["Sr", "3a", 0, 0, 0], ["Sr", "6c", 0, 0, 0.1989], ["La", "6c", 0, 0, 0.4019], ["Co", "3b", 0, 0, 0.5], ["Fe", "6c", 0, 0, 0.1012], ["Fe", "6c", 0, 0, 0.3], ["O", "9e", 0.5, 0, 0], ["O", "18h", 0.1629, 0.8371, 0.5347], ["O", "18h", 0.1665, 0.8335, 0.733]], "relaxed_in": "r²SCAN+U (U = 2.3 eV on Co and 2.5 eV on Fe)", "starting_structure": "a calculated one from the Materials Project"}, "values": {"log_moment_slope_with_log_volume": 0.21, "hydrostatic_bulk_modulus_GPa": 173}, "ground_state": {"method": "r²SCAN+U", "program": "dft", "energy_above_hull_meV_per_atom": 8, "magnetic_order": "ferromagnetic"}, "notes_on_the_results": {"notes": ["With 2% less and more volume (steps of 0.02 in ln V), and the shape and atoms relaxed, in the same magnetic order, the pressure changes by +3.63 and −3.30 GPa, which is a bulk modulus of 173 GPa. Each 1% of volume changes a by 0.33% and c by 0.34%.", "The integral of the spin density's size, which is 0.79 μB per atom, changes by −0.40% when squeezed and by +0.43% when stretched, so d ln m/d ln V is 0.21. The net moment doesn't change.", "The remaining notes are on the crystal's structure and ground state.", "The Co and Fe ions lie on a symmetry axis and, by a rough count from the net moment, may have their d level partly filled, and no run started from a Jahn–Teller distortion that alternates from ion to ion. So r²SCAN+U could have missed a gap that needs such a distortion, or an order of the orbitals or charges.", "The crystal comes out as a metal with its U, which suits insulators: a U favours moments, and an order of charges or orbitals that would open a gap can be missed."]}, "run_times": {"this_property": ["r²SCAN+U relaxation in a fixed cell, 5 runs (25 atoms, 392 k-points, spin-polarised): from 41 s (2 steps) to 91 s (5 steps) on 16 vCPUs (AMD EPYC), summing to 5.7 min."]}}